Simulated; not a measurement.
{"formula": "La2MgNbO6", "space_group": "P2_1/c", "property": "magnetic ground state among collinear orders", "method": {"name": "r²SCAN", "program": "dft", "known_error": "On insulators without a U in our tests, it told rightly whether a magnet has a net moment or is an antiferromagnet in 124 of 135, missed measured ordered moments by 0.4 μB on average, and gave an order to 9 of 22 that really have none. Its competing phases and elements may have used one too. Put on one zero, their energies agreed within 0.13 meV per atom in nine of ten, but about one magnetic run in fifty ended in another state."}, "notes": ["The moments are spins alone, and a site's is that within a sphere whose radius is about 0.4 of its atom's shortest bond. That holds only a third to three quarters of a 4d or 5d ion's spin."], "caution": "Some of these results are doubtful; see the notes after them.", "values": {"magnetic_order": "ferromagnetic", "kind_of_order_is_decided_in_this_method": false, "net_moment_μB_per_formula_unit": 1.0, "magnetisation_T": 0.091, "site_moments_μB": {"La": 0.03, "Nb": 0.39}, "list_of_orders": [{"order": "parallel spins", "energy_meV_per_magnetic_atom": 0}, {"order": "spins opposed in 3/5 of the Nb–Nb pairs at 5.66 Å and none at 5.68 Å", "energy_meV_per_magnetic_atom": 0.1}, {"order": "spins opposed in 2/5 of the Nb–Nb pairs at 5.66 Å and none at 5.68 Å", "energy_meV_per_magnetic_atom": 0.4}, {"order": "spins opposed in 3/5 of the Nb–Nb pairs at 5.66 Å and all at 5.68 Å", "energy_meV_per_magnetic_atom": 0.9}]}, "structure": {"cell": {"a": 5.682, "b": 5.663, "c": 9.807, "beta": 125.52}, "sites": [["La", "4e", 0.2433, 0.0525, 0.7513], ["Mg", "2a", 0, 0, 0], ["Nb", "2d", 0.5, 0, 0.5], ["O", "4e", 0.1639, 0.1981, 0.4587], ["O", "4e", 0.2418, 0.7093, 0.4478], ["O", "4e", 0.3405, 0.0119, 0.2517]], "relaxed_in": "r²SCAN", "starting_structure": "a calculated one from the Materials Project"}, "ground_state": {"method": "r²SCAN", "program": "dft", "energy_above_hull_meV_per_atom": 32}, "notes_on_the_results": {"notes": ["By their coarse meshes of k-points, the list's energies can be several meV off.", "The magnetic order is undecided, since the lowest states are too close to rank with confidence. One of them has opposed spins and no net moment, and the values are for another.", "This is the lowest state found from nine collinear starts. The list's distances and energies, per Nb, are from rougher runs with fewer k-points, on the structure relaxed from parallel spins. With the full k-points, and relaxed only where that promised a gain, the best other state lies 0.1 meV per Nb higher. The gap depends on the order: in r²SCAN and on the same k-points, another state, with opposed spins and no net moment, has a gap that is 0.09 eV wider. The list leaves out further states, from +1.0 up.", "Without a U, the gap in r²SCAN of a compound with moments on an open d shell can be several times too narrow."]}}